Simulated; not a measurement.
{"formula": "Ru3ZnSi2", "space_group": "P4/mmm", "property": "relaxed structure and formation energy", "method": {"name": "r²SCAN", "program": "dft", "known_error": "On alloys and other crystals with few anions or none in our tests, it missed measured formation enthalpies by 0.05 eV per atom and volumes by 1.5% on average. Its competing phases and elements may have used any of our builds. Put on one zero, their energies agreed within 0.13 meV per atom in nine of ten, but about one magnetic run in fifty ended in another state."}, "notes": ["A learned potential took the relaxation's first steps, and DFT finished it. No distortion of lower symmetry was looked for, except any that an order of spins or orbitals brings, so the crystal may be unstable against one.", "The hull is built from a list of measured and predicted phases of these elements, in the same method. Most of those were relaxed by a learned potential and then loosely by DFT, which in a few left the potential's cell as it was.", "In our tests the cohesive energies of 22 transition metals missed by 0.4 eV per atom on average, and a compound carries its elements' errors in proportion.", "The states at the Fermi level are averaged over about 0.1 eV.", "A label such as Ru1 counts that element's sites, in the structure's order.", "The formation energy is relative to hcp Ru, hcp Zn and diamond Si.", "Our list of phases has no other structure of this formula, so none was compared."], "values": {"formation_energy_eV_per_atom": -0.5, "energy_above_hull_meV_per_atom": 2, "cohesive_energy_eV_per_atom": 5.45, "band_gap_eV": 0.0, "states_at_fermi_level_per_eV_per_atom": 0.66, "unenhanced_sommerfeld_coefficient_mJ_per_K2_per_mol_of_atoms": 1.57, "density_g_per_cm3": 9.26, "volume_Å3_per_atom": 12.69, "magnetic_order": "none", "dimensions_of_bonding": 3, "is_polar": false, "nearest_neighbours_Å": {"Ru–Si": 2.44, "Ru–Zn": 2.65}, "neighbours": {"Ru1": "8 Si at 2.56 Å and 6 Ru (2 at 2.82 and 4 at 2.91 Å)", "Ru2": "4 Si at 2.44 Å, 4 Zn at 2.65 Å and 5 Ru (1 at 2.82 and 4 at 2.91 Å)", "Zn": "8 Ru at 2.65 Å, 4 Zn at 2.91 Å and 2 Si at 2.97 Å", "Si": "8 Ru (4 at 2.44 and 4 at 2.56 Å), 4 Si at 2.91 Å and 1 Zn at 2.97 Å"}, "lowest_mixture_of_other_formulas": [{"formula": "Ru6ZnSi5", "space_group": "Immm", "share_of_atoms": 0.8, "formation_energy_eV_per_atom": -0.598, "structure_is_by_analogy": true}, {"formula": "RuZn3", "space_group": "I4/mmm", "share_of_atoms": 0.133, "formation_energy_eV_per_atom": -0.175, "structure_is_from": "the Materials Project"}, {"formula": "Ru", "share_of_atoms": 0.067}], "energy_above_that_mixture_meV_per_atom": 2}, "structure": {"cell": {"a": 2.914, "c": 8.965}, "sites": [["Ru", "1a", 0, 0, 0], ["Ru", "2g", 0, 0, 0.315], ["Zn", "1d", 0.5, 0.5, 0.5], ["Si", "2h", 0.5, 0.5, 0.1686]], "relaxed_in": "r²SCAN", "before_relaxation": {"source": "a calculated one from the Alexandria database", "space_group": "P4/mmm", "cell": {"a": 2.944, "c": 9.048}, "sites": [["Ru", "1a", 0, 0, 0], ["Ru", "2g", 0, 0, 0.3141], ["Zn", "1d", 0.5, 0.5, 0.5], ["Si", "2h", 0.5, 0.5, 0.1679]]}}, "notes_on_the_results": {"notes": ["The relaxed crystal is itself among the listed phases, one from Alexandria.", "No lower state came from starting with parallel or opposed spins."]}, "run_times": {"relaxation_and_ground_state": ["The learned potential PET-MAD, first guess at the structure, which DFT may not use (6 atoms): 18 s on 4 vCPUs (Intel Xeon).", "r²SCAN single point, 13 runs: from 3 s (6 atoms, 400 k-points, light settings) to 11 s (12 atoms, 200 k-points, spin-polarised, light settings) on 4 vCPUs (AMD EPYC), summing to 93 s.", "r²SCAN relaxation, 2 runs (6 atoms): 7 s (486 k-points, 5 steps) and 8 s (1,152 k-points, 4 steps) on 4 vCPUs (AMD EPYC).", "r²SCAN single point with band energies (6 atoms, 588 k-points, bands at 256 k-points): 9 s on 4 vCPUs (AMD EPYC).", "Together these used 9.0 vCPU-minutes."]}}